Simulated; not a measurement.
{"formula": "Zn3BeTe4", "space_group": "P-43m", "property": "point defect", "of": {"defect": "Al on Zn's site"}, "method": {"name": "r²SCAN+rVV10 supercell at one k-point, searched from several starting structures in PBEsol, corrected for its size, and set against HSE06's band edges", "program": "VASP 6.6.1, with our DFT code for the band edges and the permittivity, and pydefect 0.10.1 for the correction"}, "notes": ["Charges from +1 to −1 were calculated, in a supercell of 48 atoms whose images lie 10.3 Å apart. There, at one mean-value k-point, away from Γ, VASP relaxed eleven defect structures with PBEsol, and then, with r²SCAN+rVV10, the best at each charge that the defect held. A relaxation stops, often at its first step in the second functional, once it is predicted to gain under 4 meV more in the first or 8 meV in the second, and that gain is counted. One that runs out of steps may have up to 50 meV left. The size correction (after Kumagai and Oba) uses a static permittivity of 9.8.", "The remaining notes are on the crystal's structure and ground state.", "The gap in r²SCAN+rVV10 is typically 20 to 30% too narrow, by our tests.", "With spin–orbit coupling a gap in r²SCAN+rVV10 is usually too narrow, so it needn't be nearer the real one than the gap without."], "caution": "Some of these results are doubtful; see the notes after them.", "structure": {"cell": {"a": 5.972}, "sites": [["Zn", "3c", 0, 0.5, 0.5], ["Be", "1a", 0, 0, 0], ["Te", "4e", 0.2393, 0.2393, 0.2393]], "relaxed_in": "r²SCAN+rVV10", "starting_structure": "a calculated one, made by putting other elements into a structure from the Materials Project or the Crystallography Open Database and relaxing it with the learned potential PET-OMat"}, "values": {"host_band_gap_eV": 2.78, "stable_charges": [1, -1], "transition_levels": [{"charges": "+1/-1", "above_valence_band_eV": 2.3, "below_conduction_band_eV": 0.48}], "formation_energy_with_fermi_level_at_valence_band_top_eV": {"+1": -0.84, "0": 1.79, "-1": 3.75}, "formation_energy_with_fermi_level_in_mid_gap_eV": 0.55, "growth_for_these_energies": {"favours_the_defect": "most", "chemical_potentials_from_elements_at_0_K_eV": {"Al": -0.01, "Zn": -0.15}, "in_equilibrium_with": ["the phases into which the crystal would decompose, in its place", "elemental Be", "solid BeTe from the Materials Project", "solid ZnTe from the Materials Project", "solid ZnAl₂Te₄ from the Materials Project"]}, "capture_of_a_carrier": {"charge_before": -1, "captures": "hole", "zero_phonon_line_eV": 1.97, "relaxation_energy_eV": 0.71, "mean_phonon_energy_meV": null, "huang_rhys_factor": null, "classical_barrier_to_nonradiative_capture_eV": null, "emission_peak_if_radiative_eV": 1.26, "emission_width_at_300_K_eV": 0.46}}, "ground_state": {"method": "r²SCAN+rVV10", "program": "our DFT code", "energy_above_hull_meV_per_atom": 12, "magnetic_order": "none"}, "notes_on_the_results": {"notes": ["Aligned by the mean electrostatic potential, HSE06's valence-band top lies 0.26 eV below r²SCAN+rVV10's, and its conduction-band bottom 0.24 eV above r²SCAN+rVV10's, whose gap is 2.28 eV with the supercell's settings. These values leave out spin–orbit coupling, which narrows the ground state's gap by 0.28 eV. Unless it is said below, a deep level stays put while those edges move, so its depth changes by that edge's shift.", "The level (+1/−1) takes more than one electron at once (negative U), and there the charge 0 lies 0.33 eV higher.", "At a charge of +1, it has 4 Te at 2.64 Å, where Zn had 4 Te at 2.63 Å. At a charge of −1, it has 3 Te at 2.72 to 2.77 Å, 2 Zn at 2.77 to 2.81 Å and 1 Be at 3.17 Å, where Zn had 4 Te at 2.63 Å (of which 1 Te is now 4.19 Å away), and lies 1.8 Å off the site.", "These energies put the crystal 12 meV per atom above its competing phases of other formulas, which is within the functional's error, so it is taken as level with them, which narrows the chemical potentials' range or fixes them.", "At a charge of −1 the defect can capture a hole from the valence-band top, which frees 1.97 eV. The atoms then rearrange, by 12.2 amu^½ Å in mass-weighted distance, and give 0.71 eV to phonons, so the emission peaks at 1.26 eV. Of that relaxation, 0.05 eV is the correction for the cell's size, mostly for the ions' polarisation beyond it. The motion and its forces are only those within the cell. An atom moves by 1.5 Å or more, so that distance is too long if a like site lies nearer. By the forces that set off that motion, the phonons' mean energy is 17 meV, and so the Huang–Rhys factor is 41. That makes the band 0.26 eV wide at half its height in the cold, and 0.46 eV at 300 K. The two states' parabolas cross 0.56 eV up, which is the classical barrier to capture without light. Any error in HSE06's gap passes into these energies. This capture is at the level (0/−1), 1.97 eV above the valence-band top and 0.81 eV below the conduction-band bottom. That isn't among the levels above, since the state at a charge of 0 misses being stable by 0.33 eV where it comes nearest. In that state, with one unpaired electron and 46% of the atoms' spin on one Al and one Te, it has 4 Te at 2.70 Å, where Zn had 4 Te at 2.63 Å. One pair of parabolas doesn't describe so long a move, so the phonons' energy, the Huang–Rhys factor and the barrier can't be trusted. In our tests in GaN, this method's emission peaks were 0.15 to 0.9 eV too low.", "With the Fermi level less than 0.84 eV above the valence-band top its energy is below zero, so it would form until it had pushed the Fermi level back.", "Only the nearest neighbours are listed, so longer bonds may be left out. HSE06 often makes so wide a gap too narrow, by a few tenths of an eV or, in the widest, by over 2 eV, so levels may lie further from one edge or both than is given, and one just inside the true gap may be missed. The edges' error also passes into the formation energies of charged states, and of those with a shallow or localised carrier."], "on_the_method": {"known_error": "Twenty donors' levels were 0.15 eV from measured ones on average, but the seven deeper than 0.1 eV were 0.4 off and the worst 1.4; formation energies were 0.5 eV off for Schottky and Frenkel pairs, nearly all in halides, and a like calculation of neutral oxygen vacancies was 0.8 eV off."}}, "run_times": {"this_property": ["Our DFT code, r²SCAN single point, 2 runs (8 atoms): 6 s (54 k-points) and 8 s (256 k-points) on 4 vCPUs (AMD EPYC).", "Our DFT code, r²SCAN single point with band energies, 2 runs (8 atoms, 54 k-points): 5 s (bands at 4 k-points) and 8 s (bands at 19 k-points) on 4 vCPUs (AMD EPYC).", "Our DFT code, HSE06 single point (8 atoms, 54 k-points): 18 s on 16 vCPUs (AMD EPYC).", "Our DFT code, r²SCAN single point with band energies (8 atoms, 5×5×5 k-mesh, bands at 4 k-points): 9 s on 4 vCPUs (AMD EPYC).", "Our DFT code, r²SCAN DFPT Γ-point phonons, permittivity and Born charges with their ground state (8 atoms, 5×5×5 k-mesh, further k-points of its own for the field's response): 93 s on 4 vCPUs (Intel Xeon Platinum 8124M).", "pydefect, finite-size charge corrections, 11 runs: 2 to 3 s each on 4 vCPUs (Intel Xeon), summing to 23 s.", "Its runs, timed or not, include those on the perfect crystal, and any on an element, but not those behind its hull of competing phases."]}}